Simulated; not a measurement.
{"formula": "MnB2", "space_group": "P6/mmm", "property": "sound speeds, the Debye temperature, and rough estimates of the thermal conductivity", "method": {"name": "Christoffel's equation for sound, starting from the crystal as relaxed in vdW-DF3-opt2", "program": "VASP 6.6.1", "run_in": "vdW-DF3-opt2", "by_quantity": ["Debye temperature, longitudinal speed of sound, transverse speed of sound: vdW-DF3-opt2, from the elastic constants"], "in_general": "The elastic constants, from strained cells in the ground state's own method, give the speeds and the Debye temperature. Cahill's model gives the conductivity of a glass, and Slack's formula a rough one for the crystal, with no scattering calculated and the anharmonicity guessed from Poisson's ratio. In our test on 51 measured crystals, with r²SCAN's elastic constants, Slack's was typically off by a factor of 2.6, either way. The ground state's own program gives the stresses. Our own scripts fit the elastic constants to them, and apply the published formulas."}, "structure": {"cell": {"a": 2.987, "c": 2.935}, "sites": [["Mn", "1a", 0, 0, 0], ["B", "2d", "1/3", "2/3", 0.5]], "relaxed_in": "vdW-DF3-opt2", "starting_structure": "a measured one from the Crystallography Open Database"}, "values": {"longitudinal_sound_speed_of_a_polycrystal_in_km/s": 9.15, "shear_sound_speed_of_a_polycrystal_in_km/s": 5.48, "Debye_mean_of_the_sound_speeds_in_km/s": 6.0, "highest_sound_speed_in_any_direction_in_km/s": 10.15, "lowest_sound_speed_in_any_direction_in_km/s": 4.98, "acoustic_impedance_of_a_polycrystal_in_MRayl": 51.3, "Debye_temperature_from_the_elastic_constants_in_K": 910, "least_lattice_thermal_conductivity_at_300_K_by_Cahill's_model_in_W/(m_K)": 1.83, "lattice_thermal_conductivity_at_300_K_by_Slack's_formula_in_W/(m_K)": null}, "notes_on_the_results": {"notes": ["Sound, from the elastic constants by VASP's vdW-DF3-opt2: in a polycrystal 9.15 km/s lengthwise and 5.48 in shear, from a bulk modulus of 244 GPa, a shear modulus of 169 GPa and a density of 5.61 g/cm³. Its acoustic impedance is 51.3 MRayl.", "The three waves' speeds in km/s are 10.15, 6.35 and 4.98 along a; 7.72, 4.98 and 4.98 along c. Over all directions they range from 4.98 to 10.15.", "Debye temperature: 910 K, from a mean speed of 6.00 km/s, which is over the single crystal's directions and weights the slowest waves most.", "Cahill's model gives 1.83 W/(m K) at 300 K for the conductivity that its lattice would have as a glass, which is roughly the least that it could have.", "In vdW-DF3-opt2 it is a metal, whose electrons carry and scatter heat, so Slack's estimate is left out."]}, "run_times": {"this_calculation": ["The learned potential PET-OMat, finite-difference Hessian to precondition DFT's relaxation, 5 runs (6 atoms): 1 to 8 s each on 4 vCPUs (Intel Xeon), summing to 19 s.", "VASP, vdW-DF3-opt2 relaxation in a fixed cell for the elastic constants, 5 runs (6 atoms, 6,348 k-points, spin-polarised): from 2.1 min (1 step) to 29 min (3 steps) on 16 vCPUs, summing to 58 min.", "Together these used 16 vCPU-hours."]}}